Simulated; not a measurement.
{"formula": "Zr3Pd4", "space_group": "R-3", "property": "relaxed structure and formation energy", "method": {"name": "r²SCAN", "program": "dft", "known_error": "On alloys and other crystals with few anions or none in our tests, it missed measured formation enthalpies by 0.05 eV per atom and volumes by 1.5% on average. Its competing phases and elements may have used one too. Put on one zero, their energies agreed within 0.13 meV per atom in nine of ten, but about one magnetic run in fifty ended in another state."}, "notes": ["A learned potential took the relaxation's first steps, and DFT finished it. No distortion of lower symmetry was looked for, except any that an order of spins or orbitals brings, so the crystal may be unstable against one.", "The hull is built from a list of measured and predicted phases of these elements, in the same method. Most of those were relaxed by a learned potential and then loosely by DFT, which in a few left the potential's cell as it was.", "In our tests the cohesive energies of 22 transition metals missed by 0.4 eV per atom on average, and a compound carries its elements' errors in proportion.", "The states at the Fermi level are averaged over about 0.1 eV.", "A label such as Pd1 counts that element's sites, in the structure's order.", "Our list of phases has no other structure of this formula, so none was compared."], "structure": {"cell": {"a": 12.562, "c": 5.549}, "sites": [["Zr", "18f", 0.0426, 0.2164, 0.2236], ["Pd", "3a", 0, 0, 0], ["Pd", "3b", 0, 0, 0.5], ["Pd", "18f", 0.054, 0.2695, 0.7078]], "relaxed_in": "r²SCAN", "before_relaxation": {"source": "a calculated one from the Materials Project", "space_group": "R-3", "cell": {"a": 12.559, "c": 5.56}, "sites": [["Zr", "18f", 0.0428, 0.2167, 0.2234], ["Pd", "3a", 0, 0, 0], ["Pd", "3b", 0, 0, 0.5], ["Pd", "18f", 0.0541, 0.2692, 0.7081]]}}, "values": {"formation_energy_eV_per_atom": -0.718, "energy_above_hull_meV_per_atom": 19, "cohesive_energy_eV_per_atom": 5.5, "band_gap_eV": 0.0, "states_at_fermi_level_per_eV_per_atom": 0.55, "unenhanced_sommerfeld_coefficient_mJ_per_K2_per_mol_of_atoms": 1.29, "density_g_per_cm3": 9.19, "volume_Å3_per_atom": 18.06, "magnetic_order": "none", "dimensions_of_bonding": 3, "is_polar": false, "nearest_neighbours_Å": {"Zr–Pd": 2.7, "Pd–Pd": 2.77}, "neighbours": {"Zr": "9 Pd at 2.70 to 3.07 Å and 5 Zr (1 at 3.27, 2 at 3.52 and 2 at 3.62 Å)", "Pd1": "2 Pd at 2.77 Å and 6 Zr at 2.79 Å", "Pd2": "8 Pd (2 at 2.77 and 6 at 3.31 Å) and 6 Zr at 2.93 Å", "Pd3": "7 Zr at 2.70 to 3.07 Å and 4 Pd (1 at 2.83, 2 at 2.89 and 1 at 3.31 Å)"}, "lowest_mixture_of_other_formulas": [{"formula": "Zr7Pd10", "space_group": "Cmce", "share_of_atoms": 0.809, "formation_energy_eV_per_atom": -0.75, "structure_is_by_analogy": true}, {"formula": "ZrPd", "space_group": "Cmcm", "share_of_atoms": 0.191, "formation_energy_eV_per_atom": -0.68, "structure_is_from": "the Materials Project"}], "energy_above_that_mixture_meV_per_atom": 19}, "notes_on_the_results": {"notes": ["The formation energy is relative to ω-Zr (lower in r²SCAN than its usual form) and fcc Pd (ferromagnetic in r²SCAN, unlike the real metal; the moments lower it by about 10 meV per atom).", "The relaxed crystal is itself among the listed phases, one from the Materials Project, and the Materials Project or the COD lists a sample in its space group.", "No lower state came from starting with parallel or opposed spins."]}, "run_times": {"relaxation_and_ground_state": ["r²SCAN single point, 3 runs (14 atoms): from 12 s (135 k-points, light settings) to 16 s (54 k-points, spin-polarised) on 4 vCPUs (AMD EPYC), summing to 42 s.", "r²SCAN single point, 9 runs: from 7 s to 23 s (both of those: 14 atoms, 135 k-points, spin-polarised, light settings) on 16 vCPUs (AMD EPYC), summing to 2.1 min.", "r²SCAN relaxation (14 atoms, 175 k-points, 5 steps): 15 s on 16 vCPUs (AMD EPYC).", "r²SCAN single point with band energies (14 atoms, 175 k-points, bands at 197 k-points): 21 s on 16 vCPUs (AMD EPYC).", "Together these used 46 vCPU-minutes."]}}